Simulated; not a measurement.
{"material": "amorphous SiO₂/largely crystalline HfO₂ with an oxide layer of 75% Zr and 25% Na", "family": "dipole layers between amorphous silica and largely crystalline hafnia", "design": {"dopant": "Zr", "codopant": "Na", "share": 25}, "added_cations_1e14_per_cm2": {"Na": 1.81, "Zr": 5.44}, "method": "Learned potentials made this structure. NEP89 quenched the two films, and PET-MAD relaxed them, and then, with every mass set to 25 u, melted the middle of the stack at 5000 K, held it at 3200 K for 4.5 ps, cooled it to 1400 K in 9 ps and then to 100 K, and relaxed it. r²SCAN at 500 eV (PAW, Γ point, dipole correction) then relaxed it for up to 12 steps, towards 0.12 eV/Å. Atoms tagged 0 stayed where the potentials put them, and those tagged 2 moved as one body. The undoped stacks' and crystalline oxides' values were calculated beforehand in the DFT code, with the same PAW files. A threshold shift is the vacuum step of a blank, which is the same stack with a layer of HfO₂, less this stack's.", "check_against_measurements": "This method missed its check: for six elements, differences between mean shifts were 0.32 V off, where 0.25 was allowed and predicting no change gives 0.44. That supports a large change's direction, and not its size. The other quantities are unchecked. No measured shift was compared for Na. No measured shift was compared for Zr.", "limits": "There is no silicon channel, gate metal or fixed charge, and the layer was put at the interface by hand. The potentials have no explicit long-range electrostatics. PET-MAD's energies favour large dipoles more than r²SCAN's do, so it probably exaggerates differences between layers. The slab's free faces can set its gap. The melt's height is fixed by an assumed volume for each oxide, which the added thickness mostly repeats.", "note": "This is one small glass. Its step scatters from glass to glass by 0.6 to 1.2 V, depending on the layer, so only the mean of many is a prediction. A state's shares are as the DFT code divides it among the atoms, and another division would give other shares.", "zero_of_the_shifts": "The blank only adds HfO₂ to HfO₂, which should shift nothing, yet its vacuum step lies 0.26 ± 0.05 V from that of the stack with no layer, for an unknown cause. So the zero of these shifts is unsure by about that much, and those from the blank were mostly more negative than the measured ones.", "threshold_shift_of_all_cells_V": {"mean": -0.462, "standard_error": 0.076, "cells": 128, "mean_from_the_stack_with_no_layer": -0.198}, "r2SCAN": {"vacuum_step_hafnia_less_silica_eV": -1.596, "slab_gap_eV": 3.107, "highest_filled_state_shares": {"O": 0.93, "Si": 0.05, "Hf": 0.0, "Zr": 0.01, "Na": 0.01}, "lowest_empty_state_shares": {"O": 0.42, "Si": 0.0, "Hf": 0.24, "Zr": 0.34, "Na": 0.0}, "threshold_shift_V": -0.026, "largest_force_left_eV_per_angstrom": 0.099, "dopants": {"Na": {"effective_coordination_number": 3.59, "oxygen_bond_angstrom": 2.296, "share_of_its_oxygens_on_Si": 0.67, "share_of_its_oxygens_on_Hf": 0.22}, "Zr": {"effective_coordination_number": 5.14, "oxygen_bond_angstrom": 2.067, "share_of_its_oxygens_on_Si": 0.2, "share_of_its_oxygens_on_Hf": 0.68}}, "Si_O_Si_bridges": 45, "oxygens_on_one_Si": 6, "O_O_bonds": 0}, "structure_from_the_learned_potentials": {"cell_angstrom": [10.5, 10.5, 29.0], "elements": "O Si O Si O O O Si Si Si Si O O O O O O O Si O O O O O O O O Si Si O O O Si Si Si Si O O O O O Si O Si Si O O Si O O O Si Si Si O O Si O O O O O O O O O O Si Si O O Si O O O O Hf O Hf O Hf O O O O O O O Hf O O O O Hf O Hf Hf Hf Hf Hf O O O O O O O O Hf Hf O O O O O O O O Hf Hf O O Hf O Hf O O Hf O Hf O Hf O O Hf O Hf O Hf Hf O Hf O O Zr O O Zr Zr O Zr O O O Zr Na Zr O O O O O O Na O", "tags": "111000110111011110001100110111010010110011110001111000000001000001000001122112111111121221121221221122221211112111222112122222222112112122121122111111111111111111111", "positions_angstrom": [[6.994, 6.909, 13.87], [3.664, 2.216, 12.335], [6.685, 2.643, 10.122], [8.991, 2.382, 6.474], [5.299, 9.043, 7.373], [9.316, 6.219, 5.388], [1.105, 9.048, 12.451], [8.22, 0.418, 11.463], [4.609, 7.704, 7.956], [1.449, 3.581, 11.422], [6.705, 2.931, 11.749], [1.556, 10.378, 10.27], [9.418, 9.768, 7.736], [9.725, 0.065, 12.019], [6.9, 5.515, 9.633], [0.205, 4.51, 12.017], [4.27, 5.178, 9.758], [3.86, 3.095, 8.262], [1.38, 1.75, 6.833], [6.755, 5.609, 5.381], [2.792, 3.637, 12.415], [4.972, 7.62, 9.525], [10.026, 8.776, 5.387], [5.055, 3.831, 6.122], [7.1, 4.381, 12.388], [8.642, 0.92, 9.964], [8.08, 2.36, 7.828], [5.494, 6.181, 10.124], [10.104, 5.876, 11.358], [8.732, 6.378, 12.06], [10.437, 7.407, 7.586], [7.998, 1.977, 12.211], [5.292, 5.45, 6.054], [2.692, 6.386, 6.405], [2.623, 0.852, 9.576], [8.342, 5.941, 9.014], [5.912, 6.534, 11.646], [9.648, 5.507, 9.834], [0.071, 2.704, 6.746], [8.96, 0.892, 5.77], [1.947, 4.04, 9.912], [1.944, 7.62, 12.372], [0.735, 2.192, 11.85], [0.392, 9.731, 11.177], [9.948, 10.167, 6.237], [8.339, 5.241, 7.573], [8.464, 3.611, 5.555], [7.474, 1.594, 9.101], [7.02, 9.996, 11.718], [0.903, 6.796, 11.379], [3.305, 1.663, 10.831], [4.161, 2.634, 6.739], [5.199, 0.071, 7.888], [8.218, 5.172, 5.954], [0.951, 0.298, 6.235], [2.693, 2.35, 6.068], [10.4, 7.28, 5.955], [2.547, 5.174, 7.498], [3.906, 0.121, 8.866], [10.134, 8.776, 10.07], [8.208, 7.57, 8.855], [5.4, 6.366, 7.421], [3.919, 6.022, 5.371], [6.625, 0.3, 8.596], [1.715, 1.569, 8.396], [9.552, 9.007, 15.276], [4.995, 1.237, 6.762], [9.597, 8.398, 8.586], [3.162, 4.442, 8.826], [3.12, 7.67, 7.299], [1.366, 6.71, 5.553], [7.193, 6.038, 12.53], [7.539, 5.876, 16.298], [1.936, 9.591, 23.625], [1.937, 6.093, 23.629], [0.265, 2.531, 19.843], [4.133, 4.366, 19.518], [1.934, 2.59, 23.625], [6.744, 9.571, 18.159], [0.242, 6.105, 19.91], [4.118, 0.818, 19.47], [3.02, 2.558, 19.642], [1.762, 9.502, 16.051], [5.505, 6.084, 19.949], [5.579, 4.276, 18.042], [4.341, 4.343, 21.616], [3.018, 6.103, 19.828], [9.59, 4.349, 21.614], [3.087, 7.842, 23.201], [2.988, 9.61, 19.681], [0.257, 9.62, 19.887], [9.594, 7.841, 21.616], [5.542, 7.81, 17.982], [3.083, 0.841, 23.198], [6.862, 0.844, 21.812], [1.571, 6.102, 18.335], [0.501, 9.591, 22.096], [5.752, 6.093, 22.1], [4.141, 7.828, 19.497], [9.368, 7.854, 19.424], [9.587, 0.848, 21.613], [1.616, 4.343, 21.811], [9.627, 9.595, 23.564], [9.625, 2.595, 23.565], [8.261, 6.018, 19.567], [9.629, 6.093, 23.571], [0.208, 7.913, 17.884], [8.049, 7.857, 17.809], [1.588, 9.561, 18.189], [9.359, 4.228, 19.512], [6.866, 4.344, 21.81], [1.747, 7.048, 13.913], [1.024, 5.937, 16.325], [7.206, 9.589, 16.12], [4.337, 0.842, 21.615], [7.188, 6.092, 23.628], [4.378, 9.594, 23.573], [3.259, 1.311, 13.63], [6.758, 2.56, 18.39], [8.333, 0.843, 23.197], [8.168, 4.013, 17.786], [4.378, 6.09, 23.569], [8.337, 7.842, 23.2], [1.621, 7.842, 21.809], [3.083, 4.34, 23.199], [7.185, 2.595, 23.626], [6.868, 7.841, 21.811], [5.748, 2.594, 22.099], [7.187, 9.591, 23.626], [9.414, 0.819, 19.461], [3.398, 7.7, 11.878], [5.749, 9.592, 22.1], [8.223, 9.607, 19.609], [5.494, 9.588, 19.916], [0.498, 2.593, 22.096], [9.95, 3.784, 14.698], [8.335, 4.343, 23.199], [1.612, 0.842, 21.809], [1.641, 2.657, 18.117], [0.5, 6.094, 22.1], [5.505, 2.58, 19.989], [7.885, 7.712, 15.453], [4.343, 7.848, 21.618], [4.375, 2.592, 23.568], [9.029, 0.331, 16.008], [0.326, 0.952, 14.657], [2.714, 7.784, 17.976], [9.522, 4.938, 16.179], [9.826, 2.224, 13.443], [5.532, 0.88, 18.002], [2.184, 0.923, 15.316], [0.151, 4.29, 17.94], [8.356, 1.567, 14.762], [8.044, 0.936, 17.819], [0.732, 7.759, 15.44], [2.039, 4.708, 14.546], [6.769, 6.061, 18.188], [9.54, 6.607, 15.024], [0.089, 0.716, 17.72], [8.192, 2.522, 19.837], [2.71, 0.819, 17.779], [2.712, 4.414, 18.025], [5.265, 2.517, 12.363], [5.211, 8.829, 11.702], [1.929, 2.675, 16.095]]}, "structure_after_r2SCAN": {"cell_angstrom": [10.5, 10.5, 29.0], "elements": "O Si O Si O O O Si Si Si Si O O O O O O O Si O O O O O O O O Si Si O O O Si Si Si Si O O O O O Si O Si Si O O Si O O O Si Si Si O O Si O O O O O O O O O O Si Si O O Si O O O O Hf O Hf O Hf O O O O O O O Hf O O O O Hf O Hf Hf Hf Hf Hf O O O O O O O O Hf Hf O O O O O O O O Hf Hf O O Hf O Hf O O Hf O Hf O Hf O O Hf O Hf O Hf Hf O Hf O O Zr O O Zr Zr O Zr O O O Zr Na Zr O O O O O O Na O", "tags": "111000110111011110001100110111010010110011110001111000000001000001000001122112111111121221121221221122221211112111222112122222222112112122121122111111111111111111111", "positions_angstrom": [[7.191, 6.68, 13.886], [3.794, 2.142, 12.216], [6.796, 2.6, 10.124], [8.991, 2.382, 6.474], [5.299, 9.043, 7.373], [9.316, 6.219, 5.388], [1.202, 8.856, 12.379], [8.301, 0.322, 11.426], [4.609, 7.704, 7.956], [1.516, 3.517, 11.394], [6.847, 2.856, 11.737], [1.625, 10.333, 10.278], [9.418, 9.768, 7.736], [9.82, -0.037, 11.993], [6.911, 5.505, 9.643], [0.268, 4.434, 11.956], [4.274, 5.187, 9.751], [3.86, 3.095, 8.262], [1.38, 1.75, 6.833], [6.755, 5.609, 5.381], [2.875, 3.524, 12.384], [5.065, 7.62, 9.504], [10.026, 8.776, 5.387], [5.055, 3.831, 6.122], [7.274, 4.294, 12.348], [8.702, 0.846, 9.933], [8.08, 2.36, 7.828], [5.504, 6.176, 10.141], [10.18, 5.779, 11.263], [8.829, 6.347, 11.97], [10.437, 7.407, 7.586], [8.092, 1.848, 12.22], [5.292, 5.45, 6.054], [2.692, 6.386, 6.405], [2.63, 0.842, 9.547], [8.342, 5.941, 9.014], [5.968, 6.456, 11.681], [9.661, 5.429, 9.764], [0.071, 2.704, 6.746], [8.96, 0.892, 5.77], [1.973, 4.02, 9.902], [2.082, 7.456, 12.15], [0.84, 2.092, 11.736], [0.488, 9.616, 11.152], [9.948, 10.167, 6.237], [8.339, 5.241, 7.573], [8.464, 3.611, 5.555], [7.529, 1.548, 9.088], [7.133, 9.868, 11.687], [0.995, 6.675, 11.189], [3.384, 1.687, 10.72], [4.161, 2.634, 6.739], [5.199, 0.071, 7.888], [8.218, 5.172, 5.954], [0.951, 0.298, 6.235], [2.693, 2.35, 6.068], [10.4, 7.28, 5.955], [2.547, 5.174, 7.498], [3.906, 0.121, 8.866], [10.189, 8.722, 10.048], [8.208, 7.57, 8.855], [5.4, 6.366, 7.421], [3.919, 6.022, 5.371], [6.625, 0.3, 8.596], [1.715, 1.569, 8.396], [10.03, 8.588, 15.113], [4.995, 1.237, 6.762], [9.597, 8.398, 8.586], [3.162, 4.442, 8.826], [3.12, 7.67, 7.299], [1.366, 6.71, 5.553], [7.313, 5.941, 12.469], [8.046, 5.393, 16.105], [2.58, 9.087, 23.409], [2.581, 5.589, 23.413], [0.883, 2.035, 19.636], [4.746, 3.879, 19.303], [2.578, 2.086, 23.409], [7.338, 9.088, 18.007], [0.878, 5.629, 19.7], [4.712, 0.342, 19.263], [3.635, 2.093, 19.457], [2.27, 9.077, 15.833], [6.126, 5.584, 19.747], [6.177, 3.781, 17.838], [4.985, 3.839, 21.4], [3.635, 5.618, 19.601], [10.234, 3.844, 21.398], [3.73, 7.338, 22.985], [3.609, 9.118, 19.464], [0.889, 9.132, 19.679], [10.238, 7.337, 21.4], [6.142, 7.313, 17.779], [3.727, 0.337, 22.982], [7.505, 0.34, 21.596], [2.182, 5.62, 18.108], [1.144, 9.087, 21.88], [6.395, 5.588, 21.884], [4.743, 7.341, 19.278], [9.99, 7.365, 19.223], [10.231, 0.343, 21.397], [2.26, 3.839, 21.595], [10.271, 9.091, 23.348], [10.269, 2.091, 23.349], [8.89, 5.532, 19.363], [10.272, 5.589, 23.355], [0.796, 7.451, 17.669], [8.638, 7.368, 17.617], [2.192, 9.09, 17.979], [9.968, 3.741, 19.318], [7.509, 3.84, 21.594], [2.08, 6.748, 13.637], [1.56, 5.511, 16.113], [7.723, 9.162, 15.986], [4.981, 0.338, 21.399], [7.832, 5.588, 23.412], [5.022, 9.09, 23.357], [3.477, 1.068, 13.39], [7.361, 2.074, 18.191], [8.976, 0.339, 22.981], [8.759, 3.552, 17.609], [5.022, 5.586, 23.353], [8.981, 7.338, 22.984], [2.264, 7.338, 21.593], [3.727, 3.836, 22.983], [7.828, 2.091, 23.41], [7.512, 7.337, 21.595], [6.391, 2.09, 21.883], [7.83, 9.087, 23.41], [10.027, 0.328, 19.267], [3.481, 7.676, 11.555], [6.392, 9.088, 21.884], [8.849, 9.107, 19.427], [6.106, 9.088, 19.72], [1.142, 2.089, 21.88], [10.464, 3.381, 14.571], [8.979, 3.839, 22.983], [2.256, 0.338, 21.593], [2.236, 2.194, 17.945], [1.144, 5.59, 21.884], [6.126, 2.088, 19.781], [8.367, 7.29, 15.351], [4.987, 7.344, 21.402], [5.018, 2.088, 23.352], [9.524, -0.098, 15.844], [0.667, 0.582, 14.486], [3.312, 7.312, 17.753], [10.049, 4.527, 16.034], [10.054, 1.88, 13.357], [6.126, 0.391, 17.817], [2.545, 0.51, 15.084], [0.751, 3.833, 17.753], [8.693, 1.201, 14.736], [8.626, 0.442, 17.682], [1.191, 7.351, 15.272], [2.574, 4.33, 14.49], [7.369, 5.56, 18.007], [10.007, 6.185, 14.859], [0.656, 0.225, 17.508], [8.806, 2.042, 19.641], [3.278, 0.364, 17.616], [3.324, 3.932, 17.8], [5.375, 2.506, 12.314], [5.285, 8.803, 11.648], [2.395, 2.228, 15.924]]}, "run_times": ["melt and quench of 2 cells with the learned potential PET-MAD, 64 runs (165 atoms): 2,110 to 6,546 s each on 4 vCPUs (AMD EPYC, Intel Xeon).", "r²SCAN relaxation, 128 runs (165 atoms): 109 to 1,124 s each on 16 vCPUs (AMD EPYC, Intel Xeon).", "HSE06 single point, 4 runs (165 atoms): 453 to 757 s each on 16 vCPUs (AMD EPYC)."]}